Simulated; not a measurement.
{"formula": "C12H17PS", "space_group": "P1", "property": "refractive index and optical absorption", "method": {"name": "r²SCAN+rVV10 by independent particles, moved to HSE06's gap, without excitons, local fields, phonons or spin–orbit coupling", "program": "dft", "known_error": "In our tests on three crystals of molecules or rare-gas atoms the refractive index was 6 to 9% too high, partly because their relaxed cells are denser than the measured ones."}, "notes": ["Local fields, which are strong in a molecule or a molecular ion, would lower the index most along its bonds, and can halve the birefringence.", "The onsets rest on HSE06's gap, which is too narrow in such crystals, and leave out excitons, which lower a real edge and so take back much of that error, or reverse it. In our two tests, that gap lay 0.3 and 0.4 eV above the measured edge of absorption.", "Coordinates of k are in the reciprocal axes of the conventional cell.", "The remaining notes are on the crystal's structure and ground state.", "In a crystal of molecules, the gap in r²SCAN+rVV10 was typically 35 to 45% narrower than by G₀W₀ in our tests."], "values": {"refractive_index_at_long_wavelengths": 1.73, "electronic_permittivity": 3.01, "refractive_index_at_589_nm": 1.77, "refractive_index_at_589_nm_by_polarisation": {"at 41° from a": 1.69, "at 51° from b": 1.79, "at 27° from c": 1.82}, "birefringence_at_long_wavelengths": 0.11, "birefringence_at_589_nm": 0.124, "abbe_number": 29, "onset_of_direct_absorption_at_1_per_μm_eV": 4.45, "onset_above_band_gap_eV": 0.04, "onset_of_direct_absorption_at_10_per_μm_eV": 5.47, "direct_absorption_at_589_nm_per_μm": 0, "efficiency_of_an_ideal_solar_cell_0.5_μm_thick_by_direct_absorption_percent": 0.0}, "structure": {"cell": {"a": 7.013, "b": 8.947, "c": 9.89, "alpha": 75.68, "beta": 84.7, "gamma": 83.24}, "sites": [["C", "1a", 0, 0, 0], ["C", "1a", 0.0164, 0.5415, 0.6759], ["C", "1a", 0.0241, 0.9619, 0.7655], ["C", "1a", 0.1187, 0.1974, 0.221], ["C", "1a", 0.1412, 0.4745, 0.5668], ["C", "1a", 0.1313, 0.1002, 0.3723], ["C", "1a", 0.1493, 0.3667, 0.2037], ["C", "1a", 0.1599, 0.9292, 0.3691], ["C", "1a", 0.1863, 0.046, 0.9801], ["C", "1a", 0.2098, 0.0071, 0.7457], ["C", "1a", 0.2901, 0.0497, 0.8522], ["C", "1a", 0.3259, 0.9102, 0.2607], ["C", "1a", 0.3424, 0.7604, 0.2125], ["C", "1a", 0.5042, 0.6452, 0.8673], ["C", "1a", 0.625, 0.2219, 0.418], ["C", "1a", 0.6446, 0.3734, 0.3432], ["C", "1a", 0.6431, 0.1807, 0.5616], ["C", "1a", 0.6653, 0.5336, 0.8251], ["C", "1a", 0.6824, 0.4835, 0.412], ["C", "1a", 0.6817, 0.2902, 0.6307], ["C", "1a", 0.7004, 0.4429, 0.5562], ["C", "1a", 0.8455, 0.5072, 0.9089], ["C", "1a", 0.9194, 0.9592, 0.8926], ["C", "1a", 1.0113, 0.4378, 0.8245], ["H", "1a", 0.003, 0.1276, 0.4366], ["H", "1a", 0.0277, 0.8935, 0.341], ["H", "1a", 0.0627, 0.6537, 0.6786], ["H", "1a", 0.0359, 0.4204, 0.2649], ["H", "1a", 0.1017, 0.3603, 0.5658], ["H", "1a", 0.1504, 0.4283, 0.8695], ["H", "1a", 0.1271, 0.5496, 0.4621], ["H", "1a", 0.1472, 0.4322, 0.095], ["H", "1a", 0.1935, 0.8538, 0.4711], ["H", "1a", 0.2124, 0.748, 0.1649], ["H", "1a", 0.255, 0.1309, 0.4161], ["H", "1a", 0.2927, 0.4617, 0.5896], ["H", "1a", 0.2931, 0.0084, 0.6476], ["H", "1a", 0.2877, 0.3764, 0.2414], ["H", "1a", 0.365, 0.6619, 0.3018], ["H", "1a", 0.3831, 0.6631, 0.8011], ["H", "1a", 0.4337, 0.0872, 0.8374], ["H", "1a", 0.4641, 0.7548, 0.1359], ["H", "1a", 0.4609, 0.9182, 0.305], ["H", "1a", 0.4518, 0.5984, 0.9753], ["H", "1a", 0.5526, 0.7589, 0.8589], ["H", "1a", 0.6089, 0.4215, 0.8391], ["H", "1a", 0.5984, 0.1363, 0.3628], ["H", "1a", 0.6299, 0.4047, 0.2312], ["H", "1a", 0.6305, 0.062, 0.6192], ["H", "1a", 0.6968, 0.6024, 0.3552], ["H", "1a", 0.6966, 0.2547, 0.7425], ["H", "1a", 0.7731, 0.9273, 0.9086], ["H", "1a", 0.8178, 0.4317, 1.0125], ["H", "1a", 0.8804, 0.6182, 0.9237], ["H", "1a", 0.9147, 0.9975, 0.0976], ["H", "1a", 0.9598, 0.9298, 0.6823], ["H", "1a", 0.986, 0.3201, 0.8214], ["H", "1a", 0.978, 0.1886, 0.1847], ["P", "1a", 0.2994, 0.0906, 0.1213], ["P", "1a", 0.7591, 0.588, 0.6409], ["S", "1a", 0.5408, 0.1856, 0.0584], ["S", "1a", 0.6859, 0.8, 0.535]], "relaxed_in": "r²SCAN+rVV10", "starting_structure": "a measured one from the Crystallography Open Database"}, "ground_state": {"method": "r²SCAN+rVV10", "program": "dft", "energy_above_hull_meV_per_atom": 76, "magnetic_order": "none"}, "notes_on_the_results": {"notes": ["Every transition is moved up by 0.81 eV, which makes the least direct gap 4.44 eV, as in HSE06. The band gap in HSE06 is 4.41 eV, and without phonons nothing is absorbed between the two.", "The transition across r²SCAN+rVV10's least direct gap, at a point near k = (−0.26, 0.29, 0.51), is weak: its Kane energy 2|p|²/m is 0.07 eV, as a mean over polarisations. The first transition at that point whose mean Kane energy is 1 eV or more lies 1.06 eV higher.", "The polarisations' onsets lie close together: their spread, from where one reaches 1 per μm to where all do, is 0.04 eV.", "Up to 11 eV, the mean ε₂, smoothed by 0.1 eV, has peaks of 0.49 at 4.7 eV, 4.6 at 6.1 eV and 2.1 at 7.3 eV.", "The remaining notes are on the crystal's structure and ground state.", "Its volume ends 6% smaller than in the measured structure from which it began. The calculation leaves out thermal and zero-point expansion."]}, "run_times": {"this_property": ["HSE06 single point with band energies (62 atoms, 12 k-points, bands at 8 k-points): 46 s on 16 vCPUs (AMD EPYC).", "r²SCAN+rVV10 single point with independent-particle optics (62 atoms, 36 k-points, 223 bands, k·p interpolation between the k-points): 2.1 min on 16 vCPUs (Intel Xeon).", "r²SCAN+rVV10 single point with independent-particle optics (62 atoms, 36 k-points, 1 k-point for the optics, 93 empty bands): 52 s on 16 vCPUs (AMD EPYC).", "Together these used 59 vCPU-minutes."]}}